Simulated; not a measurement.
{"compound": "Ta2(OiPr)8(OMe)2", "formula": "C26H62O10Ta2", "g_per_mol": 896.7, "ligands_with_charges_guessed_from_their_bond_lengths": {"OiPr": "CC(C)[O-], bound by 1 O", "OMe": "C[O-], bound by 1 O to 2 metal atoms"}, "crystal": "The start is a measured structure (at 295 K, Johansson et al., 2000, doi:10.1039/a907720k; COD 7008979). As it's used here, it's in P-1 and is made of molecules, with 1 C26H62O10Ta2 in a primitive cell.", "method": "Plane-wave PAW DFT in VASP 6.6.1, at 520 eV, without spin–orbit coupling. rev-vdW-DF2 relaxed the crystal, with its cell and in its starting symmetry unless a mode at Γ proved clearly unstable, and the free molecule. r²SCAN-D4, r²SCAN+rVV10 and, in all but the dearest crystals, PBE0-D4 are single points on those structures. The compound is taken to stay this crystal and to evaporate whole: melting, other crystal forms, the loss of a ligand and decomposition weren't calculated, so a value doesn't show that it can be sublimed. Each molecule is in a cube that keeps it over 9 Å from its images, with a dipole correction. The crystal's k-mesh is 2×2×2 for its energies, in a primitive cell of 8.9×9.5×12.0 Å. PBE0's exact exchange is cut off at 7 Å in both phases. No other size of molecule was tried in the vapour. Every method shares rev-vdW-DF2's harmonic vibrations. The crystal has no thermal expansion or disorder, which overstates the entropy of sublimation and the pressure. The gas is ideal, with one conformer and any mirror image. Above its melting point the real pressure is the liquid's, which is lower. The vibrations come from finite differences, of 0.007 Å in the gas and 0.015 Å in the crystal, in a cell of 200 atoms at one k-point, with Phonopy and no dipole–dipole correction. Imaginary modes count as real, and none as under 8 cm⁻¹. By our own approximation, each group that can turn has a weak further spring, so that its entropy tends to a free rotor's and doesn't grow without limit.", "known_errors": ["In a check against measurements, rev-vdW-DF2 met our marks for enthalpies and temperatures, but missed our mark for changes between like compounds. They're mostly halides, carbonyls, cyclopentadienyls and β-diketonates, with no amide or alkoxide. Some vibrations, single points and gases' shapes were redone after its first scores.", "On 69 measured crystals the enthalpy's mean error was 13% in rev-vdW-DF2, 13% in r²SCAN-D4, 19% in r²SCAN+rVV10 and 11% in PBE0-D4, with biases of +8%, +3%, +17% and +3%. Part of that is the measurements', as two of one compound differ by 13% on average, in the 39 that have several. In rev-vdW-DF2 the change between 92 like pairs was off by 14 kJ/mol (81% of its mean size), with the right sign in 40 of the 53 changes of 10 kJ/mol or more.", "On 29, the kelvins at which a measured pressure is reached were off by 8%, 12%, 8% and 12%, in that order of methods, and the pressures by a mean 1.0, 1.6, 1.0 and 1.7 powers of ten. For the 16 metal-organics, hypothetical packings included, log10 of the calculated pressure over the measured one averaged +1.2, +1.9, +0.1 and +2.4, and 9 M(acac)3's entropies of sublimation were 12 to 20% too high, which r²SCAN+rVV10's high enthalpies offset.", "Hypothetical packings were off by 24% in 25 enthalpies and 15% in 6 temperatures, in rev-vdW-DF2. The worst temperature, ZrBr4's, was off by -44%.", "A second DFT program, our DFT code, repeated 44 early crystals' static energies on the same structures. It differed by a mean 1.5% in r²SCAN+rVV10, but was always lower in rev-vdW-DF2: by 4 to 7% for compounds with carbon, and by up to 18% for halides.", "In small crystals, 680 eV (six tested) or finer grids (five) moved the static energies by 0.6% at most. Another 3 Å on the least vacuum and the mesh's least repeat (eleven) moved them by up to 0.3%, or 2% in SbI3. A larger cell for the vibrations moved six crystals' entropies by up to 1.6%, and their lowest optical modes by up to 7%, but in 39 whose first cell had forces of over 0.04 eV/Å it moved the entropy by up to 6%, and in 17 of those a low mode by 10 to 58%. ", "For a random 30 early molecules of over 35 atoms, a longer search of the gas's shapes, from another seed, gained at most 0.6 kJ/mol (0.3% of the static energy). "], "spin": {"net_unpaired_electrons": "0", "about": "No other spin of the crystal's own molecule was calculated. The monomer's spin was chosen separately."}, "sublimation": [{"change": "Ta2(OiPr)8(OMe)2, crystal → Ta2(OiPr)8(OMe)2, gas", "static_energy_kJ_per_mol": {"rev-vdW-DF2": 151.7, "r²SCAN-D4": 124.6, "r²SCAN+rVV10": 151.8, "PBE0-D4": 120.5, "range": "31.3 kJ/mol, 23% of their mean size"}, "enthalpy_at_298_K_kJ_per_mol": {"rev-vdW-DF2": 149.4, "r²SCAN-D4": 122.3, "r²SCAN+rVV10": 149.5, "PBE0-D4": 118.2, "range": "31.3 kJ/mol, 23% of their mean size"}, "entropy_at_298_K_and_1_bar_J_per_mol_K": 263, "zero_point_change_kJ_per_mol": -1.4}, {"change": "1/2 Ta2(OiPr)8(OMe)2, crystal → TaC13H31O5 (the monomer), gas", "static_energy_kJ_per_mol": {"rev-vdW-DF2": 147.7, "r²SCAN-D4": 135.9, "r²SCAN+rVV10": 156.7, "PBE0-D4": 129.5, "range": "27.2 kJ/mol, 19% of their mean size"}, "enthalpy_at_298_K_kJ_per_mol": {"rev-vdW-DF2": 143.6, "r²SCAN-D4": 131.7, "r²SCAN+rVV10": 152.6, "PBE0-D4": 125.4, "range": "27.2 kJ/mol, 20% of their mean size"}, "entropy_at_298_K_and_1_bar_J_per_mol_K": 292, "zero_point_change_kJ_per_mol": -5.2}], "vapour_pressure_over_the_crystal": {"°C": [25, 100, 150, 200], "log10_Pa": {"r²SCAN-D4": [2.0, 4.1, 5.8], "r²SCAN+rVV10": [-6.4, -1.1, 1.4, 3.4], "PBE0-D4": [-1.5, 2.8, 4.8, 6.4]}, "K_at_which_it_is_133_Pa_(1_Torr)": {"rev-vdW-DF2": 414, "r²SCAN-D4": 376, "r²SCAN+rVV10": 440, "PBE0-D4": 359, "range": "81 K, 20% of their mean size"}, "share_of_the_molecules_there": {"Ta2(OiPr)8(OMe)2": {"rev-vdW-DF2": 0.0051, "r²SCAN-D4": 0.36, "r²SCAN+rVV10": 0.062, "PBE0-D4": 0.24}, "TaC13H31O5 (the monomer)": {"rev-vdW-DF2": 0.99, "r²SCAN-D4": 0.64, "r²SCAN+rVV10": 0.94, "PBE0-D4": 0.76}}}, "parts_of_the_first_static_energy_kJ_per_mol": {"parting_the_rigid_molecules_in_rev-vdW-DF2": 159.7, "their_relaxing_in_the_gas_in_rev-vdW-DF2": -7.9, "the_D4_term_of_r²SCAN-D4": 96.8, "the_D4_term_of_PBE0-D4": 146.1}, "in_rev-vdW-DF2": {"mean_bonds_Å": {"measured": {"Ta–O": 1.94, "Ta to Ta (bridged, and perhaps no bond)": 3.474}, "relaxed_crystal": {"Ta–O": 2.0, "Ta to Ta (bridged, and perhaps no bond)": 3.499}, "gas": {"Ta–O": 1.999, "Ta to Ta (bridged, and perhaps no bond)": 3.496}}, "crystal": {"density_g_per_cm3": 1.647, "short_contacts_between_molecules_Å": {"C···H": 2.82, "H···H": 2.25, "C···C": 3.74}, "lowest_optical_modes_at_Γ_cm-1": "28 30 32 41 46 50 51 56 57 62 62 65", "space_group": "P-1", "hall_symbol": "-P 1", "cell_Å_and_degrees": [8.936, 9.527, 11.96, 109.459, 97.048, 104.796], "fractional_sites": "Ta 0.5079 0.0358 0.1542; O 0.6613 0.2383 0.1934; O 0.3861 0.1302 0.2623; O 0.6509 0.9860 0.2578; O 0.3393 0.8398 0.1107; O 0.6075 0.9409 0.0031; C 0.7691 0.9413 0.0200; C 0.8482 0.4956 0.3090; C 0.6045 0.4548 0.1531; C 0.2705 0.3377 0.3256; C 0.3941 0.2416 0.4753; C 0.7983 0.1659 0.4599; C 0.8887 0.9433 0.3361; C 0.0578 0.7192 0.0824; C 0.2643 0.6433 0.1949; C 0.7316 0.3867 0.1882; C 0.4018 0.2731 0.3589; C 0.8076 0.0649 0.3334; C 0.2222 0.7745 0.1657; H 0.7812 0.8576 0.0629; H 0.8017 0.9062 0.9313; H 0.8495 0.0598 0.0794; H 0.7857 0.5182 0.3839; H 0.9086 0.6090 0.3041; H 0.9391 0.4435 0.3310; H 0.5239 0.3726 0.0654; H 0.6595 0.5671 0.1441; H 0.5346 0.4775 0.2231; H 0.2762 0.3577 0.2406; H 0.2812 0.4500 0.3983; H 0.1532 0.2533 0.3131; H 0.4846 0.1883 0.4951; H 0.2762 0.1600 0.4647; H 0.4131 0.3510 0.5538; H 0.7447 0.2563 0.4548; H 0.9181 0.2252 0.5199; H 0.7257 0.0929 0.5008; H 0.8224 0.8635 0.3747; H 0.8934 0.8728 0.2436; H 0.0113 0.0003 0.3916; H 0.9653 0.6699 0.1243; H 0.0501 0.6275 0.9946; H 0.0324 0.8179 0.0646; H 0.3844 0.6889 0.2543; H 0.2628 0.5484 0.1105; H 0.1789 0.5938 0.2417; H 0.7979 0.3660 0.1153; H 0.5194 0.3582 0.3706; H 0.8741 0.1432 0.2928; H 0.2258 0.8691 0.2519"}, "gas": {"Ta2(OiPr)8(OMe)2": {"search": "The learned potential OrbMol-v2 relaxed 64 shaken starts, with any groups turned, and no other isomer tried. DFT relaxed the shape that it has in the crystal's start, and the potential's lowest. The second ended lower, by 1.2 kJ/mol.", "ligand_atoms_at_bonding_distance": "Ta has 6 O (×2)", "dipole_D": 0.0, "symmetry_within_0.3_Å": {"symmetry_number": 1}, "lowest_modes_cm-1": "23 24 24 30 37 41 47 47 49 51 54 55", "structure_Å": "Ta -1.132 0.817 1.053; Ta 1.132 -0.817 -1.053; O 0.018 0.363 2.531; O -1.156 2.661 1.624; O -2.637 0.032 1.963; O -2.213 1.278 -0.468; O -0.018 -0.363 -2.531; O 1.156 -2.661 -1.624; O 2.637 -0.032 -1.963; O 2.213 -1.278 0.468; O -0.593 -1.073 0.194; O 0.593 1.073 -0.194; C -0.826 -2.285 0.923; C 0.826 2.285 -0.923; C 0.815 0.045 4.782; C 2.307 0.994 2.964; C 0.432 4.365 2.245; C -1.869 4.231 3.288; C -3.114 0.548 4.268; C -4.099 -1.481 3.116; C -4.467 2.033 -0.062; C -2.808 3.424 -1.382; C -0.815 -0.045 -4.782; C -2.307 -0.994 -2.964; C -0.432 -4.365 -2.245; C 1.869 -4.231 -3.288; C 3.114 -0.548 -4.268; C 4.099 1.481 -3.116; C 4.467 -2.033 0.062; C 2.808 -3.424 1.382; C 1.164 0.038 3.296; C -0.692 3.447 2.717; C -2.895 -0.554 3.236; C -3.286 2.018 -1.029; C -1.164 -0.038 -3.296; C 0.692 -3.447 -2.717; C 2.895 0.554 -3.236; C 3.286 -2.018 1.029; H -1.910 -2.482 0.957; H -0.310 -3.119 0.427; H -0.445 -2.187 1.954; H 1.910 2.482 -0.957; H 0.445 2.187 -1.954; H 0.310 3.119 -0.427; H 0.509 1.056 5.100; H 1.685 -0.259 5.385; H -0.013 -0.649 4.992; H 3.227 0.690 3.488; H 2.054 2.019 3.281; H 2.498 0.989 1.881; H 0.815 4.969 3.083; H 0.060 5.050 1.466; H 1.265 3.781 1.829; H -2.266 4.924 2.529; H -1.556 4.816 4.167; H -2.677 3.549 3.592; H -3.973 1.173 3.974; H -2.222 1.186 4.342; H -3.318 0.116 5.261; H -4.991 -0.905 2.825; H -3.922 -2.252 2.352; H -4.302 -1.981 4.076; H -5.333 2.536 -0.521; H -4.193 2.568 0.861; H -4.754 1.006 0.210; H -1.972 3.384 -2.096; H -2.464 3.940 -0.471; H -3.625 4.007 -1.835; H -0.509 -1.056 -5.100; H -1.685 0.259 -5.385; H 0.013 0.649 -4.992; H -2.498 -0.989 -1.881; H -3.227 -0.690 -3.488; H -2.054 -2.019 -3.281; H -1.265 -3.781 -1.829; H -0.815 -4.969 -3.083; H -0.060 -5.050 -1.466; H 2.266 -4.924 -2.529; H 1.556 -4.816 -4.167; H 2.677 -3.549 -3.592; H 2.222 -1.186 -4.342; H 3.318 -0.116 -5.261; H 3.973 -1.173 -3.974; H 4.991 0.905 -2.825; H 3.922 2.252 -2.352; H 4.302 1.981 -4.076; H 5.333 -2.536 0.521; H 4.193 -2.568 -0.861; H 4.754 -1.006 -0.210; H 1.972 -3.384 2.096; H 2.464 -3.940 0.471; H 3.625 -4.007 1.835; H 1.472 -0.986 3.005; H -0.296 2.760 3.492; H -2.002 -1.143 3.531; H -3.594 1.498 -1.959; H -1.472 0.986 -3.005; H 0.296 -2.760 -3.492; H 2.002 1.143 -3.531; H 3.594 -1.498 1.959"}, "TaC13H31O5 (the monomer)": {"search": "The learned potential OrbMol-v2 relaxed 56 shaken starts, with its groups turned and its ligands swung about the metal. DFT relaxed the shape that it has in the crystal's start, and the potential's lowest. The second ended lower, by 8.6 kJ/mol. A longer search with the potential, from another seed, then proposed a form. DFT relaxed that, which lowered it by 4.7 kJ/mol.", "net_unpaired_electrons": 0, "ligand_atoms_at_bonding_distance": "Ta has 5 O", "dipole_D": 1.13, "symmetry_within_0.3_Å": {"symmetry_number": 1, "is_chiral": true}, "lowest_modes_cm-1": "15 19 20 37 39 41 43 51 53 66 68 71", "structure_Å": "Ta 0.287 0.199 -0.115; O 1.713 0.603 -1.347; O 0.742 -1.679 -0.198; O 0.986 1.213 1.344; O -1.246 -0.397 0.914; O -0.888 1.089 -1.356; C 2.004 0.926 -2.682; C 0.955 -2.915 -2.255; C 2.178 -3.594 -0.142; C 1.398 0.159 3.475; C 1.079 2.666 3.249; C -2.485 -1.457 2.676; C -3.046 -1.864 0.238; C -2.358 2.986 -1.216; C -2.894 0.978 -2.669; C 1.661 -2.440 -0.991; C 0.679 1.287 2.747; C -1.944 -1.587 1.256; C -2.267 1.473 -1.372; H 2.830 1.656 -2.719; H 2.308 0.028 -3.249; H 1.112 1.367 -3.166; H 0.096 -3.553 -1.993; H 1.640 -3.495 -2.893; H 0.584 -2.057 -2.838; H 2.660 -3.214 0.771; H 2.915 -4.189 -0.703; H 1.346 -4.253 0.151; H 2.488 0.261 3.349; H 1.090 -0.819 3.073; H 1.166 0.181 4.551; H 0.556 3.450 2.683; H 2.164 2.815 3.130; H 0.825 2.776 4.315; H -2.999 -2.382 2.981; H -3.202 -0.622 2.735; H -1.667 -1.264 3.385; H -2.624 -1.930 -0.776; H -3.550 -2.817 0.465; H -3.801 -1.061 0.254; H -1.887 3.305 -0.274; H -3.410 3.313 -1.207; H -1.842 3.487 -2.050; H -2.392 1.440 -3.534; H -3.964 1.235 -2.706; H -2.796 -0.115 -2.753; H 2.505 -1.778 -1.268; H -0.415 1.151 2.855; H -1.207 -2.415 1.213; H -2.765 0.987 -0.511"}}}, "run_times": ["r²SCAN single point on a molecule, to choose its spin, in VASP (100 atoms): 411 s on 32 vCPUs (AMD EPYC).", "rev-vdW-DF2 relaxation of a crystal and its cell in VASP (100 atoms): 3,118 s on 16 vCPUs (AMD EPYC).", "rev-vdW-DF2 force constants of a crystal by finite differences in VASP, 5 runs (200 atoms): 4,675 to 5,621 s each on 16 vCPUs (AMD EPYC, Intel Xeon).", "phonons and free energies from the force constants, in Phonopy (100 atoms): 4 s on 4 vCPUs (Intel Xeon).", "single points on a crystal, up to r²SCAN+rVV10, in VASP (100 atoms): 539 s on 16 vCPUs (AMD EPYC).", "single points on a crystal, up to PBE0, in VASP (100 atoms): 5,459 s on 16 vCPUs (AMD EPYC).", "rev-vdW-DF2 single point on a molecule in its crystal's shape, in VASP (100 atoms): 149 s on 32 vCPUs (Intel Xeon).", "a search of a molecule's shapes, with the learned potential OrbMol-v2, 3 runs (50 to 100 atoms): 326 to 1,579 s each on 8 vCPUs (AMD EPYC, Intel Xeon).", "rev-vdW-DF2 relaxation of a molecule in VASP, 2 runs (100 atoms): 1,885 to 3,973 s each on 32 vCPUs (AMD EPYC).", "rev-vdW-DF2 force constants of a molecule by finite differences in VASP, 17 runs (100 atoms): 1,451 to 3,005 s each on 32 vCPUs (AMD EPYC, Intel Xeon).", "single points on a molecule, up to r²SCAN+rVV10, in VASP (100 atoms): 734 s on 32 vCPUs (AMD EPYC).", "single points on a molecule, up to PBE0, in VASP (100 atoms): 841 s on 32 vCPUs (AMD EPYC).", "r²SCAN single point on a molecule, to choose its spin, in VASP (50 atoms): 78 s on 16 vCPUs (AMD EPYC).", "rev-vdW-DF2 relaxation of a molecule in VASP, 3 runs (50 atoms): 2,282 to 3,461 s each on 16 vCPUs (AMD EPYC, Intel Xeon).", "rev-vdW-DF2 force constants of a molecule by finite differences in VASP, 8 runs (50 atoms): 2,488 to 5,157 s each on 16 vCPUs (AMD EPYC, Intel Xeon).", "single points on a molecule, up to r²SCAN+rVV10, in VASP (50 atoms): 488 s on 16 vCPUs (AMD EPYC).", "single points on a molecule, up to PBE0, in VASP (50 atoms): 875 s on 16 vCPUs (AMD EPYC)."]}